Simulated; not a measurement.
{"molecule": "B(O)H", "what": "How hydridooxoboron ionises, takes up an electron and breaks into ions, in the gas", "formula": "HBO", "about": "Each species is calculated as one molecule in vacuum, in its lowest form found. Molecules are chosen to fill series, and some have never been made.", "series": ["The ions of M(O)H, in the gas", "The ions of B(O)X, in the gas", "Ions by the loss of O from M(O)H, in the gas", "Ions by the loss of O from B(O)X, in the gas", "Ions by the loss of H from M(O)H, in the gas", "Ions by the loss of X from B(O)X, in the gas"], "method": {"program": "PySCF 2.15.1, with density fitting. Our own code converges most of its orbitals, by direct minimisation, moves the atoms, and does some of its sums in a faster order.", "structures": "Relaxed in ωB97X-D3(BJ) and def2-TZVP (def2-SVP on C and H past 12 atoms), with core potentials beyond Kr, and with diffuse s and p functions for an anion. Differences of its forces gave the harmonic vibrations. Hirshfeld's charges and spins rest on spherical, spin-restricted Hartree–Fock atoms in their ground configurations, with fractional fillings.", "search": "A neutral's shapes, conformers and spins were searched with the learned potential OrbMol-v2, and then with DFT. Each ion was relaxed in its likely spins, first in def2-SVP, from the neutral's structure, from forms that the potential proposed and, with up to 8 atoms, from stretched and bent ones. It's the lowest form that any start reached, even if its bonds changed. Other isomers weren't searched for, and may lie lower.", "energies": "Differences of single points on those structures, with all electrons and scalar relativity (X2C), in x2c-TZVPPall with diffuse s, p and d functions (on H, x2c-TZVPall with a diffuse s). Each electronic state is the lowest found in ωB97X-D3(BJ), and the other methods start from it. Open shells are unrestricted, and so is a singlet where that was found to lower it. The main method is ωB97M-V, whose VV10 term is added after convergence, and B2GP-PLYP is a double hybrid. Each species has the spin that is lowest in ωB97M-V, unless all three other functionals put another lower. PBE0, and r²SCAN more so, tend to spread a hole or an extra electron too widely, which makes such ions too stable. An anion counts only if it holds its electron, in ωB97M-V and at its own structure, since the energy of one that doesn't depends on the basis.", "CCSD(T)": "On BHandHLYP's determinant of the same state, in x2c-QZVPPall with diffuse s to f functions (on H, x2c-TZVPPall with diffuse s and p). The empty orbitals are cut to the natural ones with fillings over about 10⁻⁴, and MP2 adds the rest. The valence is correlated, with the outer core of groups 1 to 12 and the filled d shell of groups 13 and 14. It isn't extrapolated to a complete basis.", "shared_terms": "Every method's value includes the same spin–orbit shift, from two-component X2C with Boettger's screening, in a split-valence basis, with 30% exact and 70% non-collinear Slater exchange, whose spin part is scaled where a transition metal's spin would otherwise change. In tests that scaling itself lowered a state by up to 0.14 eV (2% of an ionisation energy), and which states had it isn't recorded. The shift can also miss much of a degenerate level's lowering, which matters most in small radicals of heavy metals. Adiabatic values and thresholds are for 0 K, with the same unscaled zero-point energies. Vertical ones have none. An affinity is positive where the anion lies below the neutral.", "neutrals_whose_search_was_refined_in_PBE0-D3(BJ)_in_dft": ["BH"]}, "checks_against_measurements": ["On 58 measured vertical ionisation energies of main-group molecules (all closed-shell, and mostly halides, hydrides and organics), ωB97M-V is off by a mean of 0.14 eV (1.3%), which passes the limit of 3% that was set beforehand, as do its trends. It had no case like this one, so this counts as unchecked.", "On 34 measured adiabatic ionisation energies of main-group molecules (mostly small hydrides, halides and alkyls, and none of Ga, In, Sn or Zn), ωB97M-V is off by a mean of 0.16 eV (1.6%), which passes the limit of 3% that was set beforehand, as do its trends. It had no case like this one, so this counts as unchecked.", "On 16 measured thresholds of dissociative ionisation (of halomethanes, three hydrides and three carbonyls), ωB97M-V is off by a mean of 0.25 eV (2.1%), which passes the limit of 3% that was set beforehand, as do its trends. It had no case like this one, so this counts as unchecked.", "Vertical affinities and the other thresholds have no check of their own."], "check_of_the_search": "120 of these molecules, of up to 25 atoms, were drawn at random and calculated again from other starts, with twice the search. Of 63 main-group ones, 59 kept their ionisation energies and adiabatic affinity within 0.05 eV (about 0.5% of an ionisation energy), and in 1 a value changed by over 0.2 eV or only one search found the ion. Of 57 with a transition metal, 54 kept their ionisation energies and adiabatic affinity within 0.05 eV (about 0.5% of an ionisation energy), and in none a value changed by over 0.2 eV or only one search found the ion.", "check_in_a_second_code": "Psi4 1.11 repeated ωB97M-V's single points for 56 small molecules drawn at random, from its own first guess and with no search for the electronic state. Of 99 adiabatic ionisation energies and affinities, 88 agree within 0.02 eV (about 0.2% of an ionisation energy, or 1% of an affinity), and 9 differ by over 0.1 eV. In 8 of those Psi4's total energies are the higher, as they would be if it stopped in a higher state. The median difference is 0.3 meV. ", "doubts": ["Some of these results are doubtful; see the notes after them."], "ionisation": {"vertical_ionisation_energy": {"eV": {"ωB97M-V": 13.49, "PBE0-D3(BJ)": 13.47, "r²SCAN-D4": 13.53, "B2GP-PLYP-D3(BJ)": 13.59, "CCSD(T)": 13.65}, "agreement": "They agree on its sign, and span 0.18 eV (1% of ωB97M-V's).", "of_which_eV": {"spin–orbit": 0.0}}, "adiabatic_ionisation_energy": {"eV": {"ωB97M-V": 13.1, "PBE0-D3(BJ)": 13.08, "r²SCAN-D4": 13.12, "B2GP-PLYP-D3(BJ)": 13.2, "CCSD(T)": 13.25}, "agreement": "They agree on its sign, and span 0.17 eV (1% of ωB97M-V's).", "of_which_eV": {"zero-point": -0.04, "spin–orbit": 0.0}}, "the_ion's_relaxation_from_the_neutral's_structure_in_ωB97M-V_eV": -0.35, "the_orbital_that_is_emptied_in_ωB97M-V": {"percent_on": {"O 2p": 77, "B 2p": 19}, "rms_radius_Å": 0.9, "without_that_electron_it_is_a": "doublet"}}, "attachment": {"notes": ["At the neutral's structure, B(O)H⁻ isn't bound in these calculations, so no vertical affinity is given.", "No form of B(O)H⁻ was found that holds its electron and lies less than 1 eV above B(O)H, in ωB97X-D3(BJ) and without zero-point energy.", "With its dipole of 2.8 D in ωB97M-V, the neutral may hold an electron very weakly at its own structure, farther out than these bases reach."]}, "breaking": {"a_threshold_is": "The least energy that an electron has to bring, for two parts at rest in their lowest forms. An ion can appear later than that, since no barrier or rate of breaking is calculated, and attachment happens only at the molecule's resonances, which aren't calculated either. A negative threshold means that the step gives out energy. To break a bond into neutrals or an ion pair, an electron usually has to excite the molecule first, which can take several eV more than the energy given. Only the breaks that are listed were calculated, and another, such as one within a ligand or the loss of H2 or HX, may need less.", "breaks": [{"parts": [{"species": "BH", "name": "boron monohydride", "spins": {"BH": "singlet", "BH⁺": "doublet", "BH⁻": "doublet"}, "in_ωB97M-V_eV": {"adiabatic ionisation energy": 9.74, "adiabatic electron affinity": 0.14}}, {"species": "O", "name": "oxygen atom", "spins": {"O": "triplet", "O⁺": "quartet", "O⁻": "doublet"}, "in_ωB97M-V_eV": {"adiabatic ionisation energy": 13.79, "adiabatic electron affinity": 1.47}}], "thresholds": [{"bond dissociation energy at 0 K": "B(O)H → BH + O", "eV": {"ωB97M-V": 9.57, "PBE0-D3(BJ)": 9.61, "r²SCAN-D4": 9.85, "B2GP-PLYP-D3(BJ)": 9.63, "CCSD(T)": 9.44}, "agreement": "They agree on its sign, and span 0.41 eV (4% of ωB97M-V's).", "of_which_eV": {"zero-point": -0.25, "spin–orbit": 0.0}}, {"dissociative ionisation": "e⁻ + B(O)H → BH⁺ + O + 2 e⁻", "eV": {"ωB97M-V": 19.31, "PBE0-D3(BJ)": 19.14, "r²SCAN-D4": 19.21, "B2GP-PLYP-D3(BJ)": 19.15, "CCSD(T)": 19.22}, "agreement": "They agree on its sign, and span 0.17 eV (1% of ωB97M-V's).", "of_which_eV": {"zero-point": -0.24, "spin–orbit": 0.0}, "dissociation_energy_of_B(O)H⁺_into_these_in_ωB97M-V_eV": 6.22}, {"dissociative ionisation": "e⁻ + B(O)H → BH + O⁺ + 2 e⁻", "eV": {"ωB97M-V": 23.36, "PBE0-D3(BJ)": 23.44, "r²SCAN-D4": 23.53, "B2GP-PLYP-D3(BJ)": 23.28, "CCSD(T)": 22.94}, "agreement": "They agree on its sign, and span 0.59 eV (3% of ωB97M-V's).", "of_which_eV": {"zero-point": -0.25, "spin–orbit": 0.0}, "dissociation_energy_of_B(O)H⁺_into_these_in_ωB97M-V_eV": 10.26}, {"dissociative attachment": "e⁻ + B(O)H → BH⁻ + O", "eV": {"ωB97M-V": 9.44, "PBE0-D3(BJ)": 9.22, "r²SCAN-D4": 9.32, "B2GP-PLYP-D3(BJ)": 9.49, "CCSD(T)": 9.34}, "agreement": "They agree on its sign, and span 0.27 eV (3% of ωB97M-V's).", "of_which_eV": {"zero-point": -0.26, "spin–orbit": 0.0}}, {"dissociative attachment": "e⁻ + B(O)H → BH + O⁻", "eV": {"ωB97M-V": 8.1, "PBE0-D3(BJ)": 8.24, "r²SCAN-D4": 8.36, "B2GP-PLYP-D3(BJ)": 8.26, "CCSD(T)": 8.05}, "agreement": "They agree on its sign, and span 0.31 eV (4% of ωB97M-V's).", "of_which_eV": {"zero-point": -0.25, "spin–orbit": 0.0}}, {"ion pair": "e⁻ + B(O)H → BH⁺ + O⁻ + e⁻", "eV": {"ωB97M-V": 17.85, "PBE0-D3(BJ)": 17.77, "r²SCAN-D4": 17.72, "B2GP-PLYP-D3(BJ)": 17.77, "CCSD(T)": 17.83}, "agreement": "They agree on its sign, and span 0.13 eV (1% of ωB97M-V's).", "of_which_eV": {"zero-point": -0.24, "spin–orbit": 0.0}}]}, {"parts": [{"species": "BO", "name": "boron monoxide", "spins": {"BO": "doublet", "BO⁺": "singlet", "BO⁻": "singlet"}, "in_ωB97M-V_eV": {"adiabatic ionisation energy": 12.97, "adiabatic electron affinity": 2.66}}, {"species": "H", "name": "hydrogen atom", "spins": {"H": "doublet", "H⁺": "singlet", "H⁻": "singlet"}, "in_ωB97M-V_eV": {"adiabatic ionisation energy": 13.45, "adiabatic electron affinity": 0.76}}], "thresholds": [{"bond dissociation energy at 0 K": "B(O)H → BO + H", "eV": {"ωB97M-V": 4.85, "PBE0-D3(BJ)": 4.63, "r²SCAN-D4": 4.56, "B2GP-PLYP-D3(BJ)": 4.72, "CCSD(T)": 4.74}, "agreement": "They agree on its sign, and span 0.29 eV (6% of ωB97M-V's).", "of_which_eV": {"zero-point": -0.27, "spin–orbit": 0.0}}, {"dissociative ionisation": "e⁻ + B(O)H → BO⁺ + H + 2 e⁻", "eV": {"ωB97M-V": 17.82, "PBE0-D3(BJ)": 17.86, "r²SCAN-D4": 17.84, "B2GP-PLYP-D3(BJ)": 17.77, "CCSD(T)": 17.76}, "agreement": "They agree on its sign, and span 0.10 eV (1% of ωB97M-V's).", "of_which_eV": {"zero-point": -0.27, "spin–orbit": 0.0}, "dissociation_energy_of_B(O)H⁺_into_these_in_ωB97M-V_eV": 4.72}, {"dissociative ionisation": "e⁻ + B(O)H → BO + H⁺ + 2 e⁻", "eV": {"ωB97M-V": 18.31, "PBE0-D3(BJ)": 18.27, "r²SCAN-D4": 18.17, "B2GP-PLYP-D3(BJ)": 18.3, "CCSD(T)": 18.34}, "agreement": "They agree on its sign, and span 0.17 eV (1% of ωB97M-V's).", "of_which_eV": {"zero-point": -0.27, "spin–orbit": 0.0}, "dissociation_energy_of_B(O)H⁺_into_these_in_ωB97M-V_eV": 5.21}, {"dissociative attachment": "e⁻ + B(O)H → BO⁻ + H", "eV": {"ωB97M-V": 2.19, "PBE0-D3(BJ)": 2.22, "r²SCAN-D4": 2.25, "B2GP-PLYP-D3(BJ)": 2.27, "CCSD(T)": 2.21}, "agreement": "They agree on its sign, and span 0.08 eV (4% of ωB97M-V's).", "of_which_eV": {"zero-point": -0.29, "spin–orbit": 0.0}}, {"dissociative attachment": "e⁻ + B(O)H → BO + H⁻", "eV": {"ωB97M-V": 4.09, "PBE0-D3(BJ)": 4.04, "r²SCAN-D4": 3.88, "B2GP-PLYP-D3(BJ)": 4.21, "CCSD(T)": 4.02}, "agreement": "They agree on its sign, and span 0.33 eV (8% of ωB97M-V's).", "of_which_eV": {"zero-point": -0.27, "spin–orbit": 0.0}}, {"ion pair": "e⁻ + B(O)H → BO⁻ + H⁺ + e⁻", "eV": {"ωB97M-V": 15.64, "PBE0-D3(BJ)": 15.86, "r²SCAN-D4": 15.86, "B2GP-PLYP-D3(BJ)": 15.85, "CCSD(T)": 15.82}, "agreement": "They agree on its sign, and span 0.22 eV (1% of ωB97M-V's).", "of_which_eV": {"zero-point": -0.29, "spin–orbit": 0.0}}]}], "notes": ["In ωB97M-V the lowest dissociative ionisation here is e⁻ + B(O)H → BO⁺ + H + 2 e⁻, at 17.82 eV. It's the lowest in the other methods too.", "In ωB97M-V the lowest dissociative attachment here is e⁻ + B(O)H → BO⁻ + H, at 2.19 eV. It's the lowest in the other methods too."]}, "structures": [{"species": "B(O)H", "spin": "singlet", "starts_relaxed": {"by the learned potential": 8, "by DFT": 3}, "in_ωB97X-D3(BJ)": {"parts": [{"part": "B", "count": 1, "Hirshfeld_charge_e": 0.33}, {"part": "O", "count": 1, "distances_Å": {"B–O": 1.2}, "Hirshfeld_charge_e": -0.35}, {"part": "H", "count": 1, "distances_Å": {"B–H": 1.173}, "Hirshfeld_charge_e": 0.02}], "angles_degrees": {"H–B–O": [180]}, "zero_point_energy_eV": 0.394, "harmonic_wavenumbers_cm⁻¹": "789 790 1886 2899", "atoms_Å": "B 0.000 0.000 0.000; O -0.134 -0.239 1.169; H 0.131 0.233 -1.143"}}, {"species": "B(O)H⁺", "spin": "doublet", "⟨S²⟩_in_ωB97M-V": 0.75, "starts_relaxed": {"by the learned potential": 18, "by DFT": 7}, "in_ωB97X-D3(BJ)": {"parts": [{"part": "B", "count": 1, "Hirshfeld_charge_e": 0.75, "Hirshfeld_spin": 0.13}, {"part": "O", "count": 1, "distances_Å": {"B–O": 1.304}, "Hirshfeld_charge_e": 0.13, "Hirshfeld_spin": 0.87}, {"part": "H", "count": 1, "distances_Å": {"B–H": 1.179}, "Hirshfeld_charge_e": 0.12, "Hirshfeld_spin": 0.0}], "angles_degrees": {"H–B–O": [180]}, "zero_point_energy_eV": 0.355, "harmonic_wavenumbers_cm⁻¹": "651 740 1484 2849", "atoms_Å": "B 0.000 0.000 0.000; O -0.155 -0.257 1.269; H 0.140 0.233 -1.147"}}], "notes_on_the_results": {"doubts": ["ωB97M-V is 0.42 eV from CCSD(T) for e⁻ + B(O)H → BH + O⁺ + 2 e⁻, so the main value is unsure."]}, "run_times": ["search over shapes, conformers and spins, with the learned potential OrbMol-v2, 2 runs (2 to 3 atoms): 10 s each on 4 vCPUs (AMD EPYC).", "ωB97X-D3(BJ) relaxations of a neutral species, with its vibrations, and its single points in four functionals and with spin–orbit coupling, and its ions at that structure, its Hartree–Fock orbitals and its dipole in small fields, in PySCF, 5 runs (1 to 3 atoms): 6 to 36 s each on 4 vCPUs (AMD EPYC).", "CCSD(T) in a quadruple-zeta basis, in PySCF, 14 runs (1 to 3 atoms): 4 to 12 s each on 4 vCPUs (AMD EPYC).", "search over the ions' shapes, conformers and spins, with the learned potential OrbMol-v2 (3 atoms): 12 s on 4 vCPUs (AMD EPYC).", "ωB97X-D3(BJ) relaxations of a cation, with its vibrations, and its single points in four functionals and with spin–orbit coupling, in PySCF, 5 runs (1 to 3 atoms): 4 to 32 s each on 4 vCPUs (AMD EPYC, Intel Xeon).", "ωB97X-D3(BJ) relaxations of an anion, in PySCF (3 atoms): 45 s on 4 vCPUs (AMD EPYC).", "ωB97X-D3(BJ) relaxations of an anion, with its vibrations, and its single points in four functionals and with spin–orbit coupling, in PySCF, 4 runs (1 to 2 atoms): 4 to 33 s each on 4 vCPUs (AMD EPYC)."]}